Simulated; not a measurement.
{"formula": "La2Rh5InB2", "space_group": "P4/mbm", "property": "relaxed structure and formation energy", "method": {"name": "r²SCAN", "program": "dft", "known_error": "On alloys and other crystals with few anions or none in our tests, it missed measured formation enthalpies by 0.05 eV per atom and volumes by 1.5% on average. Its competing phases and elements may have used any of our builds. Put on one zero, their energies agreed within 0.13 meV per atom in nine of ten, but about one magnetic run in fifty ended in another state."}, "notes": ["A learned potential took the relaxation's first steps, and DFT finished it. No distortion of lower symmetry was looked for, except any that an order of spins or orbitals brings, so the crystal may be unstable against one.", "The hull is built from a list of measured and predicted phases of these elements, in the same method. Most of those were relaxed by a learned potential and then loosely by DFT, which in a few left the potential's cell as it was.", "In our tests the cohesive energies of 22 transition metals missed by 0.4 eV per atom on average, and a compound carries its elements' errors in proportion.", "The states at the Fermi level are averaged over about 0.1 eV.", "A label such as Rh1 counts that element's sites, in the structure's order.", "Our list of phases has no other structure of this formula, so none was compared."], "structure": {"cell": {"a": 9.864, "c": 3.256}, "sites": [["La", "4g", 0.1776, 0.6776, 0], ["Rh", "2c", 0, 0.5, 0.5], ["Rh", "8j", 0.0702, 0.2319, 0.5], ["In", "2a", 0, 0, 0], ["B", "4g", 0.381, 0.881, 0]], "relaxed_in": "r²SCAN", "before_relaxation": {"source": "a calculated one from the Alexandria database", "space_group": "P4/mbm", "cell": {"a": 9.91, "c": 3.281}, "sites": [["La", "4g", 0.1775, 0.6775, 0], ["Rh", "2c", 0, 0.5, 0.5], ["Rh", "8j", 0.0701, 0.2313, 0.5], ["In", "2a", 0, 0, 0], ["B", "4g", 0.3804, 0.8804, 0]]}}, "values": {"formation_energy_eV_per_atom": -0.713, "energy_above_hull_meV_per_atom": 32, "cohesive_energy_eV_per_atom": 5.7, "band_gap_eV": 0.0, "states_at_fermi_level_per_eV_per_atom": 0.37, "unenhanced_sommerfeld_coefficient_mJ_per_K2_per_mol_of_atoms": 0.87, "density_g_per_cm3": 9.74, "volume_Å3_per_atom": 15.84, "magnetic_order": "none", "dimensions_of_bonding": 3, "is_polar": false, "nearest_neighbours_Å": {"Rh–B": 2.25, "La–B": 2.84, "Rh–In": 2.89}, "neighbours": {"La": "3 B (1 at 2.84 and 2 at 2.98 Å), 10 Rh (2 at 2.96, 4 at 3.02 and 4 at 3.07 Å) and 2 La at 3.26 Å", "Rh1": "4 B at 2.33 Å, 4 Rh at 2.73 Å and 4 La at 2.96 Å", "Rh2": "2 B at 2.25 Å (93° apart), 2 Rh at 2.73 and 2.76 Å, 2 In at 2.89 Å and 4 La (2 at 3.02 and 2 at 3.07 Å)", "In": "8 Rh at 2.89 Å and 2 In at 3.26 Å", "B": "6 Rh (4 at 2.25 and 2 at 2.33 Å) and 3 La (1 at 2.84 and 2 at 2.98 Å) [BRh₆La₃ tricapped trigonal prism]"}, "shortest_distances_of_other_pairs_Å": {"La–In": 3.63}, "lowest_mixture_of_other_formulas": [{"formula": "La2Rh5B4", "space_group": "Fmmm", "share_of_atoms": 0.367, "formation_energy_eV_per_atom": -0.762, "structure_is_from": "the Materials Project"}, {"formula": "LaRh3B", "space_group": "Pm-3m", "share_of_atoms": 0.333, "formation_energy_eV_per_atom": -0.733, "structure_is_from": "the Materials Project"}, {"formula": "La2Rh4In3", "space_group": "Cmce", "share_of_atoms": 0.3, "formation_energy_eV_per_atom": -0.739, "structure_is_from": "OQMD"}], "energy_above_that_mixture_meV_per_atom": 32}, "notes_on_the_results": {"notes": ["The formation energy is relative to double hcp La, fcc Rh, tetragonal In and α-rhombohedral B.", "No lower state came from starting with parallel spins."]}, "run_times": {"relaxation_and_ground_state": ["The learned potential PET-MAD, first guess at the structure, which DFT may not use (20 atoms): 13 s on 4 vCPUs (AMD EPYC).", "r²SCAN single point, 4 runs (20 atoms): from 18 s (108 k-points, light settings) to 46 s (108 k-points, spin-polarised, light settings) on 4 vCPUs (Intel Xeon), summing to 2.2 min.", "r²SCAN single point (20 atoms, 288 k-points): 21 s on 16 vCPUs (Intel Xeon).", "r²SCAN relaxation (20 atoms, 112 k-points, 7 steps): 23 s on 16 vCPUs (Intel Xeon).", "r²SCAN single point with band energies (20 atoms, 144 k-points, bands at 84 k-points): 29 s on 16 vCPUs (Intel Xeon).", "Together these used 29 vCPU-minutes."]}}